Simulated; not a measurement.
{"formula": "Ag3Zn2", "space_group": "Immm", "property": "electric field gradients and quadrupole couplings", "method": {"name": "r²SCAN", "program": "dft", "known_error": "In our tests on 74 crystals, 83 quadrupole couplings of various elements lay typically 10% from the measured ones, and within 25% four times in five, though small ones can be far off."}, "notes": ["The gradients are for atoms at rest. Vzz is the tensor's principal value of largest size. A coupling is the size of eQVzz/h, for the isotope's tabulated quadrupole moment Q (Stone, IAEA, INDC(NDS)-0833, 2021). A site's number counts its element's sites in the structure's order."], "caution": "Some of these results are doubtful; see the notes after them.", "values": {"sites": {"Ag1": {"Vzz_1e21_V_per_m2": 2.81, "asymmetry": 0.89}, "Ag2": {"Vzz_1e21_V_per_m2": 1.78, "asymmetry": 0.35}, "Zn": {"Vzz_1e21_V_per_m2": 0.57, "asymmetry": 0.29, "Vzz_axis": "along c (towards a neighbouring Zn)", "isotope": "67Zn", "quadrupole_coupling_size_MHz": 1.67, "highest_NQR_line_MHz": 0.493}}}, "structure": {"cell": {"a": 2.99, "b": 3.558, "c": 14.936}, "sites": [["Ag", "2a", 0, 0, 0], ["Ag", "4i", 0, 0, 0.194], ["Zn", "4i", 0, 0, 0.4002]], "relaxed_in": "r²SCAN", "starting_structure": "a calculated one from the Alexandria database"}, "ground_state": {"method": "r²SCAN", "program": "dft", "energy_above_hull_meV_per_atom": 17, "magnetic_order": "none"}, "notes_on_the_results": {"notes": ["At Zn, a coarser mesh of k-points changes the gradient by 11%.", "At Ag1 and Ag2, a coarser mesh of k-points may change the gradient by up to a quarter, or by 0.04 × 10²¹ V/m² where it is small.", "Where the asymmetry is near 1, Vzz's sign and axis say little."]}, "run_times": {"this_property": ["r²SCAN single point with electric field gradients (5 atoms, 5,120 k-points): 20 s on 16 vCPUs (Intel Xeon).", "r²SCAN single point with electric field gradients (5 atoms, 2,700 k-points): 49 s on 4 vCPUs (Intel Xeon).", "Together these used 8.6 vCPU-minutes."]}}